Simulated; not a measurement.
{"formula": "CaCu2S2", "space_group": "Pnma", "property": "effective masses", "method": {"name": "r²SCAN without spin–orbit coupling or phonons, as the bare bands' conductivity masses, averaged over each edge's carriers at 300 K", "program": "The DFT code and BoltzTraP2 26.3.1", "known_error": "In our tests against HSE06 with spin–orbit coupling, r²SCAN's mean masses were 8% off for the electrons of 12 semiconductors and 13% off for the holes of nine, which were mostly too light."}, "notes": ["A carrier's mass is the harmonic mean over directions.", "The distance to the next band is the least at one k-point, among the states within 0.1 eV of the edge.", "The remaining notes are on the crystal's structure and ground state.", "r²SCAN puts Cu's and Ag's filled d levels too high, so such a compound's gap is typically 0.6 to 1.1 eV too narrow, and can close."], "caution": "The crystal's structure or ground state is in some doubt; see the notes after the results.", "values": {"electron_mass_mₑ": 0.35, "electron_masses_by_direction_mₑ": {"along b": 0.22, "along a": 0.48, "along c": 0.52}, "electron_density_of_states_mass_mₑ": 0.34, "effective_density_of_conduction_states_at_300_K_per_cm3": 5e+18, "conduction_bottom_at": "Γ", "distance_to_the_next_conduction_band_eV": 0.19, "hole_mass_mₑ": 0.85, "hole_masses_by_direction_mₑ": {"along b": 0.35, "along a": 2.4, "along c": 3.7}, "hole_density_of_states_mass_mₑ": 1.4, "effective_density_of_valence_states_at_300_K_per_cm3": 4.2e+19, "valence_top_at": "Γ", "distance_to_the_next_valence_band_eV": 0.04}, "structure": {"cell": {"a": 9.216, "b": 3.796, "c": 9.694}, "sites": [["Ca", "4c", 0.2432, 0.25, 0.1889], ["Cu", "4c", 0.4302, 0.25, 0.4482], ["Cu", "4c", 0.4441, 0.25, 0.9131], ["S", "4c", 0.0166, 0.25, 0.8149], ["S", "4c", 0.1812, 0.25, 0.4772]], "relaxed_in": "r²SCAN", "starting_structure": "a guess, made by putting other elements into another crystal's structure, and relaxing or resizing it with learned potentials"}, "ground_state": {"method": "r²SCAN", "program": "dft", "energy_above_hull_meV_per_atom": 56, "magnetic_order": "none"}, "notes_on_the_results": {"notes": ["The remaining notes are on the crystal's structure and ground state.", "Another structure of this formula, a measured one (COD 4001658) in space group P-3m1, lies 39 meV per atom below the crystal."]}, "run_times": {"this_property": ["r²SCAN single point with band energies, 6 runs (20 atoms, 36 k-points): from 13 s (bands at 36 k-points) to 35 s (bands at 320 k-points) on 16 vCPUs, summing to 2.3 min.", "BoltzTraP2, band interpolation and Boltzmann transport (20 atoms, 8 bands, 563 irreducible k-points): 15 s on 4 vCPUs (AMD EPYC).", "Together these used 38 vCPU-minutes."]}}